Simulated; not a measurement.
{"formula": "Ag7ScF12", "space_group": "R-3", "property": "phonon spectrum", "method": {"name": "harmonic phonons by finite displacements in r²SCAN", "program": "The DFT code for the forces and phonopy 4.13 for the interpolation, with our own scripts for the force constants and sums", "known_error": "In our tests on crystals that r²SCAN makes magnetic metals, the highest optical frequency at Γ, without any longitudinal shift, was typically 4% from the measured one and at worst 19% (12 crystals), but it gave a stable ferromagnet (hcp Co) a large imaginary mode in two programs."}, "notes": ["The force constants are from frozen waves at 4 distinct wavevectors, on a superlattice that is at least 13 Å across. The softest waves were calculated again with more k-points.", "The electrons are smeared by 0.15 eV, which weakens any anomaly that comes from the Fermi surface.", "The sums over the modes are given whether or not the crystal survives to each temperature, and leave out anharmonicity, thermal expansion, the electrons' part and the spins' part.", "The k-points can move a metal's low modes far: in our tests a denser mesh raised one by half in one metal, and made a large imaginary one real in another.", "The spectrum is that of this magnetic state, and weak moments that the real metal lacks could hide an instability.", "An instability that the Fermi surface causes between the calculated wavevectors could be missed, as could a weak one to a uniform strain.", "The Debye temperature is that of a Debye spectrum with the same mean frequency, and can lie far from the usual one, which rests on the sound waves.", "The dispersion's lines are in the reciprocal axes of the conventional cell, and run from Γ up to the wave that doubles the primitive cell. A point with * is interpolated, which is least sure for the lowest branches, and can make a real mode imaginary.", "Wavevectors q are in the reciprocal axes of the conventional cell. After ≡ comes the shortest equivalent one.", "The remaining notes are on the crystal's structure and ground state.", "Without a U, r²SCAN can turn an insulating oxide or halide with moments into a metal.", "r²SCAN can give a metal moments that are too large, or that the real one lacks, and can choose the wrong order."], "caution": "Some of these results are doubtful; see the notes after them.", "values": {"has_imaginary_modes": false, "highest_frequency_cm-1": 495, "optical_frequencies_at_gamma_cm-1": [34, 47, 47, 58, 64, 65, 65, 71, 71, 71, 80, 80, 84, 84, 85, 100, 100, 101, 110, 112, 112, 117, 117, 120, 123, 123, 131, 135, 135, 142, 160, 171, 171, 176, 184, 184, 208, 214, 214, 229, 229, 232, 242, 247, 247, 272, 272, 299, 332, 335, 335, 377, 377, 396, 428, 428, 493], "frequencies_at_zone_boundary_cm-1": {"q = (1/2, 0, 1/2)": [28, 29, 31, 38, 49, 53, 54, 58, 65, 65, 66, 72, 74, 80, 82, 88, 90, 91, 91, 98, 101, 105, 105, 110, 114, 122, 122, 125, 129, 137, 141, 143, 144, 147, 162, 166, 175, 182, 192, 200, 213, 215, 222, 228, 232, 240, 247, 251, 260, 294, 307, 323, 328, 346, 364, 378, 404, 428, 437, 494], "q = (0, 1/2, 1)": [28, 34, 39, 44, 44, 49, 51, 60, 63, 65, 68, 69, 73, 80, 80, 85, 91, 93, 98, 100, 100, 104, 106, 114, 122, 122, 126, 128, 132, 135, 137, 142, 143, 146, 158, 158, 164, 179, 193, 198, 204, 221, 222, 225, 230, 236, 249, 252, 270, 295, 313, 313, 335, 345, 359, 372, 411, 432, 437, 494], "q = (0, 0, 3/2) ≡ (0, 1, 1/2)": [44, 44, 46, 46, 48, 49, 53, 53, 60, 63, 63, 66, 69, 69, 75, 83, 83, 96, 96, 96, 101, 116, 116, 116, 120, 120, 130, 132, 132, 134, 134, 139, 148, 148, 148, 164, 164, 173, 189, 202, 202, 203, 222, 222, 229, 230, 252, 252, 294, 294, 294, 335, 335, 337, 358, 358, 425, 436, 436, 495]}, "dispersion_cm-1": {"(ζ, 0, 0)": {"ζ = 0": [0, 0, 0, 34, 47, 47, 58, 64, 65, 65, 71, 71, 71, 80, 80, 84, 84, 85, 100, 100, 101, 110, 112, 112, 117, 117, 120, 123, 123, 131, 135, 135, 142, 160, 171, 171, 176, 184, 184, 208, 214, 214, 229, 229, 232, 242, 247, 247, 272, 272, 299, 332, 335, 335, 377, 377, 396, 428, 428, 493], "ζ = 3/4*": [29, 35, 38, 41, 50, 51, 55, 58, 61, 64, 69, 70, 75, 76, 77, 86, 90, 93, 96, 97, 104, 105, 107, 112, 116, 119, 123, 129, 132, 135, 138, 141, 148, 150, 164, 170, 170, 175, 189, 195, 205, 208, 223, 226, 229, 236, 249, 252, 273, 294, 300, 332, 333, 343, 361, 368, 415, 431, 435, 494], "ζ = 3/2": [28, 34, 39, 44, 44, 49, 51, 60, 63, 65, 68, 69, 73, 80, 80, 85, 91, 93, 98, 100, 100, 104, 106, 114, 122, 122, 126, 128, 132, 135, 137, 142, 143, 146, 158, 158, 164, 179, 193, 198, 204, 221, 222, 225, 230, 236, 249, 252, 270, 295, 313, 313, 335, 345, 359, 372, 411, 432, 437, 494]}, "(ζ, ζ, 0)": {"ζ = 0": [0, 0, 0, 34, 47, 47, 58, 64, 65, 65, 71, 71, 71, 80, 80, 84, 84, 85, 100, 100, 101, 110, 112, 112, 117, 117, 120, 123, 123, 131, 135, 135, 142, 160, 171, 171, 176, 184, 184, 208, 214, 214, 229, 229, 232, 242, 247, 247, 272, 272, 299, 332, 335, 335, 377, 377, 396, 428, 428, 493], "ζ = 1/3*": [21, 26, 37, 46, 47, 52, 55, 62, 65, 66, 67, 69, 71, 77, 83, 84, 88, 94, 95, 99, 102, 103, 110, 113, 118, 119, 121, 124, 128, 134, 136, 141, 148, 156, 161, 164, 172, 178, 193, 194, 204, 219, 224, 226, 230, 237, 248, 251, 266, 290, 313, 316, 336, 344, 362, 373, 409, 431, 435, 494], "ζ = 1/2": [28, 34, 39, 44, 44, 49, 51, 60, 63, 65, 68, 69, 73, 80, 80, 85, 91, 93, 98, 100, 100, 104, 106, 114, 122, 122, 126, 128, 132, 135, 137, 142, 143, 146, 158, 158, 164, 179, 193, 198, 204, 221, 222, 225, 230, 236, 249, 252, 270, 295, 313, 313, 335, 345, 359, 372, 411, 432, 437, 494]}, "(0, 0, ζ)": {"ζ = 0": [0, 0, 0, 34, 47, 47, 58, 64, 65, 65, 71, 71, 71, 80, 80, 84, 84, 85, 100, 100, 101, 110, 112, 112, 117, 117, 120, 123, 123, 131, 135, 135, 142, 160, 171, 171, 176, 184, 184, 208, 214, 214, 229, 229, 232, 242, 247, 247, 272, 272, 299, 332, 335, 335, 377, 377, 396, 428, 428, 493], "ζ = 3/4*": [25, 25, 39, 43, 43, 53, 55, 55, 60, 64, 72, 72, 72, 84, 86, 86, 90, 90, 97, 97, 100, 100, 100, 108, 121, 121, 123, 130, 130, 134, 134, 136, 150, 165, 165, 167, 176, 176, 186, 202, 205, 205, 226, 226, 228, 239, 250, 250, 278, 278, 298, 335, 338, 338, 367, 367, 410, 433, 433, 494], "ζ = 3/2": [44, 44, 46, 46, 48, 49, 53, 53, 60, 63, 63, 66, 69, 69, 75, 83, 83, 96, 96, 96, 101, 116, 116, 116, 120, 120, 130, 132, 132, 134, 134, 139, 148, 148, 148, 164, 164, 173, 189, 202, 202, 203, 222, 222, 229, 230, 252, 252, 294, 294, 294, 335, 335, 337, 358, 358, 425, 436, 436, 495]}}, "density_of_states": {"bin_width_cm-1": 25, "percent_of_modes": [1, 7, 13, 11, 12, 10, 6, 5, 5, 7, 3, 2, 2, 4, 3, 0, 2, 3, 0, 2]}, "mean_frequency_cm-1": 172, "mean_frequency_by_element_cm-1": {"Ag": 97, "Sc": 288, "F": 206}, "debye_temperature_of_the_mean_frequency_K": 330, "widest_gap_cm-1": 56, "branch_groups": [{"branches": 48, "range_cm-1": [0, 252], "kinetic_energy_percent": {"F": 55, "Ag": 42}}, {"branches": 6, "range_cm-1": [260, 346], "kinetic_energy_percent": {"F": 86, "Ag": 14}}, {"branches": 2, "range_cm-1": [359, 378], "kinetic_energy_percent": {"F": 99}}, {"branches": 3, "range_cm-1": [396, 437], "kinetic_energy_percent": {"F": 55, "Sc": 44}}, {"branches": 1, "range_cm-1": [493, 495], "kinetic_energy_percent": {"F": 99}}], "zero_point_energy_meV_per_atom": 32.0, "vibrational_free_energy_meV_per_atom": {"50 K": 31, "100 K": 26, "200 K": 3, "298 K": -29, "600 K": -172, "1000 K": -421}, "vibrational_entropy_J_per_K_mol_atoms": {"50 K": 5.8, "100 K": 14.5, "200 K": 27.5, "298 K": 36.4, "600 K": 53.2, "1000 K": 65.7}, "isochoric_heat_capacity_J_per_K_mol_atoms": {"50 K": 9.0, "100 K": 15.9, "200 K": 21.3, "298 K": 23.1, "600 K": 24.4, "1000 K": 24.8}, "isochoric_specific_heat_at_298_K_J_per_g_K": 0.449, "mean_on_site_force_constant_N_per_m": {"Ag": 86, "Sc": 269, "F": 62}, "rms_displacement_along_one_axis_at_298_K_Å": {"Ag": 0.147, "Sc": 0.12, "F": 0.18}, "rms_displacement_along_one_axis_at_0_K_Å": {"Ag": 0.048, "Sc": 0.047, "F": 0.079}, "rms_displacement_by_axis_at_298_K_Å": {"Ag": {"c": 0.157, "perpendicular to c": 0.142}, "Sc": {"c": 0.126, "perpendicular to c": 0.117}, "F": {"c": 0.183, "perpendicular to c": 0.179}}}, "structure": {"cell": {"a": 10.234, "c": 9.767}, "sites": [["Ag", "3a", 0, 0, 0], ["Ag", "18f", 0.0595, 0.4361, 0.8291], ["Sc", "3b", 0, 0, 0.5], ["F", "18f", 0.0348, 0.1811, 0.388], ["F", "18f", 0.1412, 0.6837, 0.774]], "relaxed_in": "r²SCAN", "starting_structure": "a calculated one from the Alexandria database"}, "ground_state": {"method": "r²SCAN", "program": "dft", "energy_above_hull_meV_per_atom": 28, "magnetic_order": "ferromagnetic", "kind_of_order_is_decided_in_this_method": false}, "notes_on_the_results": {"notes": ["The zone's boundary is listed only where a wave doubles the cell. The softest mode there has 65% of its kinetic energy on Ag and 28% on F. F moves furthest.", "It's calculated as a metal, without LO–TO splitting, so if the real crystal has a gap, the top of each band of modes may be too low.", "The forces are those of its calculated ferromagnetic order at 0 K.", "The remaining notes are on the crystal's structure and ground state.", "The crystal's relaxation moved far from the starting structure.", "The magnetic order is undecided, since the lowest states are too close to rank with confidence.", "The Ag ions lie on a symmetry axis and, by a rough count from the net moment, may have their d level partly filled, and no run started from a Jahn–Teller distortion that alternates from ion to ion. So r²SCAN could have missed a gap that needs such a distortion, or an order of the orbitals or charges.", "The ground state's Fermi level lies about 0.3 eV below a gap of about 1.5 eV, with 2 holes between them for every 20 atoms."]}, "run_times": {"this_property": ["r²SCAN single point, 162 runs (spin-polarised): from 33 s (20 atoms, 160 k-points) to 14 min (40 atoms, 216 k-points) on 16 vCPUs, summing to 13 h.", "phonopy, phonon spectrum and thermal properties from given force constants (20 atoms): 2 s on 4 vCPUs (AMD EPYC).", "phonopy, phonon density of states from given force constants (20 atoms): 1 s on 4 vCPUs (AMD EPYC).", "phonopy, phonon dispersion from given force constants (20 atoms): 2 s on 4 vCPUs (AMD EPYC).", "Together these used 213 vCPU-hours."]}}